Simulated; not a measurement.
{"material": "amorphous SiO₂/largely crystalline HfO₂ with an oxide layer of 50% Al and 50% P", "family": "dipole layers between amorphous silica and largely crystalline hafnia", "design": {"dopant": "P", "codopant": "Al", "share": 50}, "added_cations_1e14_per_cm2": {"Al": 3.63, "P": 3.63}, "method": "Learned potentials made this structure. NEP89 quenched the two films, and PET-MAD relaxed them, and then, with every mass set to 25 u, melted the middle of the stack at 5000 K, held it at 3200 K for 4.5 ps, cooled it to 1400 K in 9 ps and then to 100 K, and relaxed it. r²SCAN at 500 eV (PAW, Γ point, dipole correction) then relaxed it for up to 12 steps, towards 0.12 eV/Å. Atoms tagged 0 stayed where the potentials put them, and those tagged 2 moved as one body. The undoped stacks' and crystalline oxides' values were calculated beforehand in the DFT code, with the same PAW files. A threshold shift is the vacuum step of a blank, which is the same stack with a layer of HfO₂, less this stack's. In trials with P alone, no chain of bonds joined the silica to the hafnia in 3 of 16 cells. The shift of such a cell is that of two separate faces with the oxide between them, and not of a bonded gate stack.", "check_against_measurements": "This method missed its check: for six elements, differences between mean shifts were 0.32 V off, where 0.25 was allowed and predicting no change gives 0.44. That supports a large change's direction, and not its size. The other quantities are unchecked. Measured with Al alone, in other stacks: +40 mV for each 10¹⁴/cm² (Suarez-Segovia et al., IEEE Electron Device Letters), and +0.12 V for 0.56 nm of its oxide (Zheng et al., IEEE Transactions on Electron Devices, 2022). No measured shift was compared for P.", "limits": "There is no silicon channel, gate metal or fixed charge, and the layer was put at the interface by hand. The potentials have no explicit long-range electrostatics. PET-MAD's energies favour large dipoles more than r²SCAN's do, so it probably exaggerates differences between layers. The slab's free faces can set its gap. The melt's height is fixed by an assumed volume for each oxide, which the added thickness mostly repeats.", "note": "This is one small glass. Its step scatters from glass to glass by 0.6 to 1.2 V, depending on the layer, so only the mean of many is a prediction. A state's shares are as the DFT code divides it among the atoms, and another division would give other shares.", "zero_of_the_shifts": "The blank only adds HfO₂ to HfO₂, which should shift nothing, yet its vacuum step lies 0.26 ± 0.05 V from that of the stack with no layer, for an unknown cause. So the zero of these shifts is unsure by about that much, and those from the blank were mostly more negative than the measured ones. This layer's mean shift is negative from the blank and positive from the stack with no layer, so the calculation doesn't show which way it moves a threshold.", "threshold_shift_of_all_cells_V": {"mean": -0.025, "standard_error": 0.11, "cells": 124, "mean_from_the_stack_with_no_layer": 0.246}, "r2SCAN": {"vacuum_step_hafnia_less_silica_eV": 0.473, "slab_gap_eV": 3.53, "highest_filled_state_shares": {"O": 0.96, "Si": 0.0, "Hf": 0.04, "Al": 0.0, "P": 0.0}, "lowest_empty_state_shares": {"O": 0.67, "Si": 0.32, "Hf": 0.0, "Al": 0.0, "P": 0.0}, "threshold_shift_V": -2.117, "largest_force_left_eV_per_angstrom": 0.091, "dopants": {"Al": {"effective_coordination_number": 4.24, "oxygen_bond_angstrom": 1.8, "share_of_its_oxygens_on_Si": 0.29, "share_of_its_oxygens_on_Hf": 0.57}, "P": {"effective_coordination_number": 3.97, "oxygen_bond_angstrom": 1.538, "share_of_its_oxygens_on_Si": 0.25, "share_of_its_oxygens_on_Hf": 0.62}}, "Si_O_Si_bridges": 42, "oxygens_on_one_Si": 11, "O_O_bonds": 0}, "structure_from_the_learned_potentials": {"cell_angstrom": [10.5, 10.5, 29.0], "elements": "O Si Si O O Si Si O O Si O O Si O O O O O Si O O O O O O O O O Si O O Si O O O Si Si O O O Si O O O Si O O Si O O Si Si Si O Si O O O O Si O O Si Si Si O Si Si O O O O O O Hf O Hf Hf O O O O Hf Hf O Hf O O O O O O Hf Hf O O Hf Hf O O Hf O O Hf Hf O O O O Hf Hf O O Hf O O Hf O O O O O Hf O O Hf O Hf O Hf O O O O Hf O O O Hf O O O O Hf O O O Al P O O Al P Al O P P O O O O O Al O O O O O", "tags": "011101000001011010001111010101010000000011110111101000111001010111011001112211222121221112221211221122122221111211211122121212111222221211221121111111111111111111111111", "positions_angstrom": [[0.079, 10.281, 7.479], [7.471, 4.972, 13.392], [6.522, 5.86, 10.611], [1.315, 3.664, 9.636], [1.404, 2.57, 7.275], [6.628, 3.352, 8.885], [5.028, 10.358, 6.843], [2.867, 2.865, 5.165], [10.083, 4.404, 7.498], [9.795, 4.608, 5.887], [2.537, 8.238, 8.247], [7.125, 4.956, 11.767], [1.362, 2.436, 5.653], [8.777, 8.734, 11.564], [4.437, 0.951, 10.485], [9.0, 10.304, 5.32], [7.324, 7.17, 10.074], [5.268, 10.115, 8.422], [1.043, 3.939, 8.075], [8.203, 4.44, 5.536], [8.58, 9.193, 8.971], [5.129, 6.478, 11.179], [0.109, 2.434, 11.899], [0.508, 8.863, 9.969], [4.459, 1.349, 6.539], [0.291, 10.249, 12.091], [0.972, 0.906, 5.263], [4.28, 8.921, 10.694], [0.024, 10.211, 5.841], [1.953, 5.03, 11.787], [4.045, 9.175, 6.31], [5.256, 3.238, 15.128], [6.815, 3.069, 7.319], [0.403, 8.743, 5.32], [2.076, 5.134, 7.68], [9.358, 0.05, 8.531], [3.682, 5.298, 7.902], [0.218, 3.483, 5.126], [10.279, 6.094, 5.437], [7.656, 1.917, 5.2], [4.34, 7.73, 11.783], [0.337, 7.402, 12.192], [7.423, 6.548, 13.806], [3.384, 3.004, 11.225], [0.621, 7.326, 6.06], [3.66, 5.017, 9.546], [8.284, 3.306, 16.468], [5.188, 10.081, 10.022], [6.638, 9.77, 10.632], [2.228, 7.192, 5.849], [10.382, 8.809, 11.5], [4.264, 2.882, 6.011], [7.805, 0.562, 6.065], [8.265, 0.832, 7.61], [0.352, 1.086, 11.129], [6.642, 2.214, 9.881], [6.419, 4.913, 9.246], [6.435, 10.212, 6.061], [4.238, 3.925, 7.268], [1.571, 6.582, 11.544], [4.31, 6.599, 7.148], [1.364, 6.548, 9.921], [3.308, 7.849, 6.858], [2.568, 4.235, 10.505], [1.125, 7.799, 8.911], [9.924, 0.898, 9.796], [7.058, 3.302, 5.748], [7.794, 8.696, 10.287], [2.811, 7.424, 12.086], [5.545, 3.432, 5.131], [0.199, 7.421, 7.645], [8.977, 4.452, 13.488], [7.373, 8.631, 18.985], [7.889, 10.117, 15.185], [4.304, 3.828, 22.348], [0.422, 3.831, 23.822], [5.439, 9.283, 19.542], [3.421, 3.89, 17.956], [5.719, 5.583, 21.865], [3.19, 5.578, 22.06], [2.864, 0.327, 23.87], [7.998, 7.07, 16.529], [6.967, 2.077, 23.448], [0.392, 5.365, 19.714], [8.441, 5.578, 22.06], [6.968, 9.076, 23.448], [3.728, 2.946, 14.424], [5.338, 10.251, 17.58], [9.717, 2.359, 18.162], [8.113, 7.326, 23.872], [5.673, 3.831, 23.82], [5.717, 2.081, 21.863], [0.544, 2.114, 19.763], [1.719, 9.075, 23.45], [6.301, 4.039, 14.16], [9.853, 3.754, 20.343], [1.718, 5.577, 23.451], [4.305, 7.328, 22.349], [6.905, 0.407, 19.891], [9.68, 6.971, 20.084], [1.718, 2.077, 23.448], [0.422, 0.331, 23.821], [7.381, 3.144, 18.863], [9.556, 3.828, 22.348], [9.554, 7.329, 22.348], [0.422, 7.332, 23.824], [0.468, 2.082, 21.865], [9.285, 4.878, 18.184], [9.749, 0.517, 20.186], [8.021, 8.062, 14.941], [5.359, 5.694, 19.788], [3.191, 9.077, 22.06], [9.737, 8.886, 17.759], [8.496, 7.007, 18.416], [8.114, 0.326, 23.871], [1.774, 0.899, 18.813], [9.036, 1.472, 15.666], [1.326, 6.454, 18.298], [2.863, 7.325, 23.873], [3.19, 2.08, 22.059], [4.019, 5.822, 18.235], [8.44, 9.078, 22.06], [2.823, 7.329, 17.447], [2.864, 3.827, 23.874], [4.718, 7.479, 20.268], [9.554, 0.329, 22.347], [3.547, 8.845, 18.452], [5.717, 2.014, 19.685], [4.416, 0.388, 20.199], [4.303, 0.328, 22.347], [5.672, 0.332, 23.821], [0.469, 5.582, 21.866], [8.44, 2.079, 22.058], [5.672, 7.331, 23.824], [3.233, 0.321, 17.713], [0.469, 9.081, 21.864], [1.803, 3.788, 19.369], [4.935, 8.074, 13.271], [6.969, 5.577, 23.45], [5.719, 9.081, 21.865], [2.155, 4.051, 16.544], [4.681, 3.81, 20.128], [8.114, 3.827, 23.873], [8.493, 10.357, 18.827], [7.014, 5.919, 18.991], [10.071, 8.367, 15.299], [1.586, 8.892, 16.745], [2.045, 2.827, 15.359], [8.605, 3.465, 17.955], [0.433, 2.63, 14.748], [8.626, 1.784, 13.858], [6.432, 0.073, 16.187], [0.103, 9.189, 16.478], [3.882, 1.066, 14.517], [1.971, 1.036, 10.648], [4.577, 8.462, 14.753], [3.275, 1.465, 11.343], [3.396, 0.967, 12.754], [2.734, 1.228, 15.93], [5.56, 1.493, 15.209], [5.946, 8.718, 15.408], [3.852, 9.792, 14.722], [9.823, 2.948, 13.374], [0.011, 0.189, 16.235], [4.24, 2.04, 18.261], [3.764, 7.425, 15.507], [5.008, 3.877, 16.555], [7.741, 0.798, 17.249]]}, "structure_after_r2SCAN": {"cell_angstrom": [10.5, 10.5, 29.0], "elements": "O Si Si O O Si Si O O Si O O Si O O O O O Si O O O O O O O O O Si O O Si O O O Si Si O O O Si O O O Si O O Si O O Si Si Si O Si O O O O Si O O Si Si Si O Si Si O O O O O O Hf O Hf Hf O O O O Hf Hf O Hf O O O O O O Hf Hf O O Hf Hf O O Hf O O Hf Hf O O O O Hf Hf O O Hf O O Hf O O O O O Hf O O Hf O Hf O Hf O O O O Hf O O O Hf O O O O Hf O O O Al P O O Al P Al O P P O O O O O Al O O O O O", "tags": "011101000001011010001111010101010000000011110111101000111001010111011001112211222121221112221211221122122221111211211122121212111222221211221121111111111111111111111111", "positions_angstrom": [[0.079, 10.281, 7.479], [7.808, 5.117, 13.201], [6.606, 5.881, 10.533], [1.318, 3.68, 9.625], [1.404, 2.57, 7.275], [6.68, 3.374, 8.887], [5.028, 10.358, 6.843], [2.867, 2.865, 5.165], [10.083, 4.404, 7.498], [9.795, 4.608, 5.887], [2.537, 8.238, 8.247], [7.408, 5.023, 11.586], [1.362, 2.436, 5.653], [8.833, 8.718, 11.544], [4.512, 0.924, 10.505], [9.0, 10.304, 5.32], [7.313, 7.231, 9.978], [5.268, 10.115, 8.422], [1.043, 3.939, 8.075], [8.203, 4.44, 5.536], [8.596, 9.198, 8.958], [5.205, 6.392, 11.168], [0.334, 2.484, 11.766], [0.521, 8.871, 9.945], [4.459, 1.349, 6.539], [0.324, 10.282, 12.059], [0.972, 0.906, 5.263], [4.345, 8.829, 10.583], [0.024, 10.211, 5.841], [1.98, 5.024, 11.788], [4.045, 9.175, 6.31], [5.619, 3.366, 14.9], [6.815, 3.069, 7.319], [0.403, 8.743, 5.32], [2.076, 5.134, 7.68], [9.358, 0.05, 8.531], [3.682, 5.298, 7.902], [0.218, 3.483, 5.126], [10.279, 6.094, 5.437], [7.656, 1.917, 5.2], [4.445, 7.686, 11.726], [0.437, 7.458, 12.204], [7.72, 6.694, 13.574], [3.403, 2.98, 11.131], [0.621, 7.326, 6.06], [3.667, 5.027, 9.538], [8.722, 3.536, 16.215], [5.229, 10.053, 10.016], [6.683, 9.8, 10.639], [2.228, 7.192, 5.849], [10.442, 8.83, 11.489], [4.264, 2.882, 6.011], [7.805, 0.562, 6.065], [8.265, 0.832, 7.61], [0.435, 1.088, 11.069], [6.748, 2.259, 9.904], [6.443, 4.942, 9.171], [6.435, 10.212, 6.061], [4.238, 3.925, 7.268], [1.644, 6.592, 11.565], [4.31, 6.599, 7.148], [1.403, 6.564, 9.941], [3.308, 7.849, 6.858], [2.576, 4.236, 10.493], [1.135, 7.788, 8.914], [9.952, 0.906, 9.773], [7.058, 3.302, 5.748], [7.825, 8.718, 10.285], [2.929, 7.378, 12.093], [5.545, 3.432, 5.131], [0.199, 7.421, 7.645], [9.342, 4.662, 13.233], [7.854, 8.845, 18.77], [8.308, 10.275, 14.988], [4.798, 4.07, 22.102], [0.916, 4.073, 23.577], [5.934, 9.491, 19.329], [3.854, 4.1, 17.74], [6.213, 5.825, 21.619], [3.684, 5.82, 21.814], [3.358, 0.569, 23.625], [8.39, 7.272, 16.286], [7.462, 2.319, 23.203], [0.856, 5.598, 19.504], [8.935, 5.821, 21.815], [7.462, 9.319, 23.203], [4.091, 3.066, 14.2], [5.812, 10.413, 17.358], [10.186, 2.596, 17.882], [8.607, 7.569, 23.626], [6.167, 4.073, 23.574], [6.211, 2.323, 21.617], [0.984, 2.361, 19.53], [2.213, 9.318, 23.204], [6.671, 4.158, 13.942], [10.292, 3.994, 20.086], [2.212, 5.819, 23.205], [4.799, 7.571, 22.104], [7.391, 0.632, 19.66], [10.123, 7.197, 19.845], [2.212, 2.32, 23.203], [0.917, 0.573, 23.576], [7.851, 3.382, 18.609], [10.05, 4.07, 22.103], [10.049, 7.572, 22.103], [0.916, 7.575, 23.579], [0.962, 2.324, 21.619], [9.738, 5.113, 17.919], [10.215, 0.751, 19.932], [8.399, 8.221, 14.694], [5.814, 5.917, 19.549], [3.685, 9.319, 21.815], [10.171, 9.067, 17.485], [8.955, 7.213, 18.174], [8.608, 0.569, 23.625], [2.223, 1.148, 18.608], [9.465, 1.655, 15.49], [1.727, 6.682, 18.07], [3.357, 7.567, 23.627], [3.684, 2.322, 21.814], [4.437, 6.031, 18.022], [8.934, 9.321, 21.814], [3.237, 7.553, 17.275], [3.358, 4.069, 23.628], [5.192, 7.706, 20.024], [10.048, 0.571, 22.101], [3.966, 9.074, 18.254], [6.214, 2.254, 19.459], [4.898, 0.619, 19.928], [4.798, 0.571, 22.102], [6.166, 0.574, 23.575], [0.964, 5.825, 21.62], [8.935, 2.321, 21.813], [6.166, 7.574, 23.578], [3.721, 0.554, 17.593], [0.963, 9.324, 21.619], [2.26, 4.026, 19.171], [5.17, 8.177, 13.089], [7.463, 5.819, 23.204], [6.213, 9.323, 21.62], [2.54, 4.202, 16.361], [5.162, 4.031, 19.889], [8.608, 4.069, 23.627], [8.956, 10.566, 18.596], [7.453, 6.152, 18.732], [10.45, 8.541, 15.007], [1.985, 8.991, 16.422], [2.417, 2.983, 15.183], [9.066, 3.704, 17.694], [0.802, 2.806, 14.553], [8.928, 2.01, 13.722], [6.867, 0.256, 15.967], [0.517, 9.342, 16.188], [4.206, 1.189, 14.382], [2.048, 0.952, 10.558], [4.952, 8.599, 14.589], [3.31, 1.449, 11.299], [3.391, 1.01, 12.724], [3.115, 1.408, 15.796], [5.916, 1.632, 15.0], [6.352, 8.881, 15.13], [4.221, 9.922, 14.586], [10.147, 3.139, 13.229], [0.452, 0.345, 15.954], [4.735, 2.272, 18.036], [4.199, 7.542, 15.363], [5.38, 4.066, 16.295], [8.17, 1.013, 17.029]]}, "run_times": ["melt and quench of 2 cells with the learned potential PET-MAD, 64 runs (168 atoms): 2,604 to 7,128 s each on 4 vCPUs (AMD EPYC, Intel Xeon).", "r²SCAN relaxation, 127 runs (168 atoms): 114 to 1,436 s each on 16 vCPUs (AMD EPYC, Intel Xeon).", "HSE06 single point, 4 runs (168 atoms): 409 to 771 s each on 16 vCPUs (AMD EPYC, Intel Xeon)."]}